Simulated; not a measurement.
{"formula": "InF", "space_group": "Aem2", "property": "electric field gradients and quadrupole couplings", "method": {"name": "r²SCAN+rVV10", "program": "dft", "known_error": "In our tests on 74 crystals, 83 quadrupole couplings of various elements lay typically 10% from the measured ones, and within 25% four times in five, though small ones can be far off."}, "notes": ["The gradients are for atoms at rest. Vzz is the tensor's principal value of largest size. A coupling is the size of eQVzz/h, for the isotope's tabulated quadrupole moment Q (Stone, IAEA, INDC(NDS)-0833, 2021).", "Spin–orbit coupling is left out, which can move the gradients at and beside In. In our tests it moved some heavy elements' by next to nothing, and Bi's in Bi₂Se₃ by over half.", "The remaining notes are on the crystal's structure and ground state.", "The gap of a halide in r²SCAN+rVV10 is typically 25 to 35% too narrow, by our tests."], "caution": "The crystal's structure or ground state is in some doubt; see the notes after the results.", "structure": {"cell": {"a": 6.069, "b": 4.918, "c": 5.102}, "sites": [["In", "4c", 0.2359, 0.25, 0], ["F", "4c", 0.3924, 0.25, 0.4241]], "relaxed_in": "r²SCAN+rVV10", "starting_structure": "a calculated one from the Alexandria database"}, "values": {"sites": {"In": {"Vzz_1e21_V_per_m2": -11.6, "asymmetry": 0.31, "Vzz_axis": "at 24° to its shortest bond (to F)", "isotope": "115In", "quadrupole_coupling_size_MHz": 217, "highest_NQR_line_MHz": 35.8}, "F": {"Vzz_1e21_V_per_m2": 3.19, "asymmetry": 0.08}}}, "ground_state": {"method": "r²SCAN+rVV10", "program": "dft", "energy_above_hull_meV_per_atom": 73, "magnetic_order": "none"}, "notes_on_the_results": {"notes": ["By Löwdin's projections, In's p orbital along the axis of Vzz holds 0.39 electrons, and the two across it 0.29 each on average. These counts move charge from anions to cations, so they compare only between sites with like neighbours, and to about 0.03 electron. In our tests an imbalance of under 0.2 electron followed the gradient poorly.", "The remaining notes are on the crystal's structure and ground state.", "Another structure of this formula, one built by analogy with a form of TlF, in space group Pbcm, lies 37 meV per atom below the crystal."]}, "run_times": {"this_property": ["r²SCAN+rVV10 single point with electric field gradients (4 atoms, 480 k-points): 10 s on 4 vCPUs (Intel Xeon).", "r²SCAN+rVV10 single point (4 atoms, 480 k-points): 12 s on 4 vCPUs (Intel Xeon).", "Together these used 88 vCPU-seconds."]}}